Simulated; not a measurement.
{"molecule": "AsHF", "what": "The cross section and rate for the ionisation of fluorohydridoarsenic by electrons, with its polarisability, in the gas", "formula": "HAsF", "about": "Each species is calculated as one molecule in vacuum, in its lowest form found. Molecules are chosen to fill series, and some have never been made.", "series": ["The ions of MHF, in the gas", "The ions of AsFX, in the gas", "The ions of AsHX, in the gas", "The ions of AsHₙF, in the gas", "The ions of AsH₂₋ₙFₙ, in the gas", "The ions of AsHFₙ, in the gas"], "method": {"structure": "The lowest form found of the neutral, a doublet, from starts that the learned potential OrbMol-v2 proposed. It was relaxed in ωB97X-D3(BJ), in PySCF.", "cross_section": "The binary-encounter-Bethe (BEB) model of Kim and Rudd (Phys. Rev. A 50, 3954), a formula with no fitted constant, on the binding and kinetic energies of Hartree–Fock orbitals from PySCF 2.15.1. Those are in def2-TZVP. The level with the largest share (95%) of the orbital that ωB97X-D3(BJ)'s ion lacks is moved to ωB97M-V's vertical ionisation energy, as is any that lies above that, and the others keep Hartree–Fock's energies, which are often too deep. The rates depend strongly on those levels, so they're rougher than the peak. It's the total over all the ions that a collision gives, but leaves out excitation followed by autoionisation. Orbitals of like energies are listed together. Atoms beyond Ne have that basis uncontracted, and SBKJC core potentials, after Huo and Kim (Chem. Phys. Lett. 319, 576). Ionisation from those cores is left out.", "on_G₀W₀'s_levels": "The same sum, on ωB97X-D3(BJ)'s orbitals in that basis, with their binding energies from PySCF's G₀W₀ (density-fitted, by analytic continuation), and with no level moved. Each estimates a band of the photoelectron spectrum, without spin–orbit coupling, though beyond about 20 eV a real band often breaks up into satellites. Levels that DFT puts deeper than 40 eV only keep DFT's energies, and are marked so. A level's make-up is Löwdin's, in the free atoms' orbitals. Each spin has levels of its own, which only roughly stand for the ion's multiplets.", "dipole_and_polarisability": "ωB97M-V without its VV10 term, in PySCF, with all electrons in x2c-TZVPPall and diffuse functions. The polarisability is the electronic part alone, from the dipole in small static fields."}, "checks_against_measurements": ["On 13 measured peak cross sections of main-group molecules (etchants, CO2 and halides of Si, Ga, Ge and Sn), BEB on Hartree–Fock's levels is off by a mean of 1.54 Å² (20.6%), and it misses the limits that were set beforehand (20% in values, 50% in their differences, and 85% of those with the right sign). Its mean signed error is -9.8%, and its largest is 3.71 Å². Its differences between related molecules are 38% off, and 10 of the 11 that are clearly not zero have the right sign. On those 13, BEB on G₀W₀'s levels is off by 22.7%, and misses the limits too. On 7 more (alcohols, oxides of nitrogen and C2H2), which are too few to judge, the two are off by 12.5% and 20.6%, or 16.1% and 19.5% with a rough value for SiMe4.", "The rates, and the cross sections away from the peak, aren't checked.", "On 240 measured photoelectron bands up to 20 eV, of 50 small closed-shell molecules with no metal (matched in order), G₀W₀ is off by a mean of 0.24 eV (1.6%) and at most 1.0 eV, which passes the limit of 3% that was set beforehand. On 58 measured first bands of closed shells, many with heavy atoms, G₀W₀ is off by a mean of 0.15 eV (1.3%) and at most 0.5 eV, which passes the limit of 3% that was set beforehand. Radicals' aren't checked.", "On 16 measured polarisabilities (of hydrides, halides, three metallocenes and OsO4), ωB97M-V is off by a mean of 0.31 Å³ (3.6%), which passes the limit of 6% that was set beforehand, as do its trends. It had no case like this one, so this counts as unchecked."], "vertical_ionisation_energy_eV": {"ωB97M-V": 9.26, "PBE0-D3(BJ)": 9.41, "r²SCAN-D4": 9.48, "B2GP-PLYP-D3(BJ)": 9.29, "CCSD(T)": 9.28}, "Hartree–Fock_orbitals_[binding_eV,kinetic_eV,electrons]": [[9.9, 19.8, 1, "moved to the ionisation energy"], [11.6, 21.6, 1], [12.1, 22.6, 1], [16.3, 54.9, 1], [16.7, 62.9, 1], [16.9, 79.5, 1], [17.7, 75.2, 3], [21.7, 35.3, 1], [23.3, 27.5, 1], [42.3, 102.3, 2], [714.8, 1013.4, 2]], "BEB_cross_section_Å²": {"10 eV": 0.0764, "12 eV": 0.312, "15 eV": 0.901, "20 eV": 1.85, "30 eV": 3.34, "50 eV": 4.55, "70 eV": 4.82, "100 eV": 4.72, "200 eV": 3.81, "500 eV": 2.28, "1000 eV": 1.4}, "its_peak": {"eV": 76, "Å²": 4.83}, "BEB_rate_coefficient_for_Maxwellian_electrons_m³_per_s": {"kT = 2 eV": {"value": 1.7e-16, "with_the_methods'_highest_and_lowest_ionisation_energies": [1.5e-16, 1.7e-16]}, "kT = 3 eV": {"value": 1.2e-15, "with_the_methods'_highest_and_lowest_ionisation_energies": [1.1e-15, 1.2e-15]}, "kT = 5 eV": {"value": 7.1e-15, "with_the_methods'_highest_and_lowest_ionisation_energies": [6.8e-15, 7.1e-15]}, "kT = 10 eV": {"value": 3.5e-14, "with_the_methods'_highest_and_lowest_ionisation_energies": [3.4e-14, 3.5e-14]}}, "on_G₀W₀'s_levels": {"G₀W₀_levels_[binding_eV,kinetic_eV,electrons,make-up]": [[9.4, 22.9, 1, "89% As 4p"], [11.4, 28.3, 1, "44% As 4p, 22% H 1s"], [11.8, 29.9, 1, "42% As 4p, 24% H 1s"], [14.9, 74.7, 2, "86% F 2p"], [15.4, 74.9, 2, "86% F 2p"], [15.8, 60.6, 2, "66% F 2p"], [20.1, 29.1, 1, "56% As 4s, 22% F 2p"], [21.0, 25.9, 1, "63% As 4s"], [36.3, 102.1, 2, "88% F 2s"], [673.3, 1012.9, 2, "100% F 1s", "DFT's"]], "BEB_cross_section_Å²": {"10 eV": 0.0603, "12 eV": 0.287, "15 eV": 0.832, "20 eV": 1.93, "30 eV": 3.57, "50 eV": 4.88, "70 eV": 5.19, "100 eV": 5.1, "200 eV": 4.13, "500 eV": 2.48, "1000 eV": 1.52}, "its_peak": {"eV": 76, "Å²": 5.21}, "BEB_rate_coefficient_for_Maxwellian_electrons_m³_per_s": {"kT = 2 eV": 1.5e-16, "kT = 3 eV": 1.2e-15, "kT = 5 eV": 7.2e-15, "kT = 10 eV": 3.6e-14}, "agreement": "Its first level, at 9.35 eV, is 1% above ωB97M-V's vertical ionisation energy. Its peak is 8% above that on Hartree–Fock's levels, and its rate at kT = 3 eV is 2% below theirs."}, "in_ωB97M-V": {"dipole_moment_D": 1.91, "mean_polarisability_Å³": 4.79}, "atoms_in_ωB97X-D3(BJ)_Å": "As 0.000 0.000 0.000; H 0.100 -1.400 0.607; F 1.726 0.285 0.052", "run_times": ["ωB97X-D3(BJ) relaxations of a neutral species, with its vibrations, and its single points in four functionals and with spin–orbit coupling, and its ions at that structure, its Hartree–Fock orbitals and its dipole in small fields, in PySCF (3 atoms): 91 s on 4 vCPUs (AMD EPYC).", "ωB97X-D3(BJ) single points of a neutral and its cation, with the neutral's Hartree–Fock orbitals and G0W0 levels, in PySCF (3 atoms): 19 s on 4 vCPUs (Intel Xeon)."]}